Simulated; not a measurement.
{"formula": "MnCoAlSi", "space_group": "Pmmm", "property": "orbital make-up of the electronic states", "method": {"name": "r²SCAN, with Löwdin's projections of the states", "program": "our DFT code", "known_error": "In our tests on 61 crystals, our DFT code and VASP agreed within 0.05 eV on a centre and 1 point on a share nine times in ten, but another choice of orbitals often changes a share by 10 to 60% of itself, and typically moves a centre by 0.1 eV, or by 0.3 for an early metal's d and 0.7 for a metal's p."}, "notes": ["Our DFT code projects the states on free atoms' orbitals, made orthogonal by Löwdin's method, and our own script averages over energy, so counts and shares are approximate.", "A shell's centre is the mean energy of the middle 80% of its filled states, over all its element's atoms, and its marks are the means around their 10% and 90% points. Its count includes its share of the bonds, so a formally empty shell has one too.", "Energies are from the Fermi level, and states are counted down to −12 eV, or −17 for Al 3p and Si 3p. A shell may have gaps between its marks, so its centre is a mean and needn't be a level. Weight in a distant band can pull a mark far out, and the centre too.", "Densities of states are of both spins, and are converged to about 5%, except beside narrow peaks and in dips. Those at the Fermi level are averaged over about 0.1 eV, so beside a steep edge they take in its tail.", "The rest of the states lies in shells that aren't named, such as most elements' outer s, or in no orbital, as between the atoms. Most metals' empty p shells aren't projected on, so their neighbours' counts and shares take in part of that weight.", "The remaining notes are on the crystal's structure and ground state.", "r²SCAN puts the magnetic metals Cr, Fe and Co too low in energy beside many of their compounds, so one that has been made can seem unstable, most of all where that element is among its competing phases.", "r²SCAN can give a metal moments that are too large, or that the real one lacks, and can choose the wrong order."], "values": {"filled_shells": {"Mn 3d": {"electrons_per_atom": 6.2, "centre_eV": -2.11, "lower_mark_eV": -5.0, "upper_mark_eV": -0.6}, "Co 3d": {"electrons_per_atom": 8.1, "centre_eV": -2.24, "lower_mark_eV": -4.6, "upper_mark_eV": -1.0}, "Al 3p": {"electrons_per_atom": 2.3, "centre_eV": -4.84, "lower_mark_eV": -9.9, "upper_mark_eV": -1.5}, "Si 3p": {"electrons_per_atom": 2.9, "centre_eV": -5.12, "lower_mark_eV": -8.7, "upper_mark_eV": -2.0}}, "states_at_the_fermi_level_per_eV_per_atom": 0.34, "mean_states_per_eV_per_atom_in_ranges_from_the_fermi_level": {"−1.5 to 0 eV": 0.86, "−0.3 to 0 eV": 0.37, "0 to 0.3 eV": 0.35, "0 to 1.5 eV": 0.55}, "shares_at_the_fermi_level_percent": {"Mn 3d": 62, "Co 3d": 16, "Si 3p": 6, "Al 3p": 6, "the rest": 10}, "states_at_the_fermi_level_per_eV_per_atom_of_its_element": {"Mn 3d": 0.85, "Co 3d": 0.21, "Al 3p": 0.079, "Si 3p": 0.087}}, "structure": {"cell": {"a": 2.781, "b": 3.967, "c": 4.026}, "sites": [["Mn", "1a", 0, 0, 0], ["Co", "1g", 0, 0.5, 0.5], ["Al", "1d", 0.5, 0, 0.5], ["Si", "1f", 0.5, 0.5, 0]], "relaxed_in": "r²SCAN", "starting_structure": "a calculated one from the Alexandria database"}, "ground_state": {"method": "r²SCAN", "program": "our DFT code", "energy_above_hull_meV_per_atom": 105, "magnetic_order": "ferrimagnetic"}, "notes_on_the_results": {"notes": ["Within 1.5 eV of the Fermi level the density of states, per eV and atom and averaged over about 0.1 eV, is highest (1.61) at −1.40 eV. It stays above half of that from −2.33 to −0.78 eV, which reaches beyond those 1.5 eV. Within 1.5 eV of the Fermi level it is lowest (0.34) at the Fermi level."]}, "run_times": {"this_property": ["Our DFT code, r²SCAN single point with density of states (4 atoms, 1,053 k-points, 6,528-point k-mesh for the density of states, spin-polarised): 25 s on 16 vCPUs (Intel Xeon)."]}}